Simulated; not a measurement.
{"formula": "ZrSb2", "space_group": "Pnnm", "property": "surface energy and work function", "of": {"face": "(1 1 0)", "terminations": ["Sb, with 2 Sb at 0.26 Å beneath it as cut", "Sb, with Sb at 0.98 Å and Zr at 1.45 Å beneath it as cut"]}, "method": {"name": "r²SCAN on a slab", "program": "dft", "known_error": "In our r²SCAN tests, work functions were 0.2 eV too low on average and up to 0.7 (37 faces of 16 crystals), and five elements' mean surface energies within 21% of measurement; compounds' are untested."}, "notes": ["The surface stress is rough: in our test on one face of a metal, it went from 0.8 to 1.9 N/m with the mesh and the thickness.", "The cut breaks 14.1 Zr–Sb (2.98 to 3.46 Å) and 5.6 Sb–Sb (2.92 to 3.09 Å) bonds per nm², for the two new faces together.", "The slab's two sides differ, so its energy and stress are their means, and any pair of numbers is in the order of the terminations.", "The slab is bare and stoichiometric. A learned potential (PET-OMat) chose its cut and starting positions, from which r²SCAN relaxed it, with its middle held. A reconstruction may have been missed, and no other thickness was tried.", "The values leave out spin–orbit coupling."], "caution": "Some of these results are doubtful; see the notes after them.", "structure": {"cell": {"a": 10.059, "b": 15.064, "c": 3.924}, "sites": [["Zr", "4g", 0.0198, 0.2509, 0], ["Zr", "4g", 0.1689, 0.5071, 0], ["Sb", "4g", 0.1163, 0.0582, 0], ["Sb", "4g", 0.2714, 0.6978, 0], ["Sb", "4g", 0.3366, 0.3408, 0], ["Sb", "4g", 0.4883, 0.8976, 0]], "relaxed_in": "r²SCAN", "starting_structure": "a measured one from the Crystallography Open Database", "slab": {"atoms": 48, "thickness_A": 16.7, "surface_cell": {"a": 3.92, "b": 18.11, "gamma": 90.0}}}, "values": {"mean_surface_energy_J_per_m2": 0.9, "work_function_eV": [4.82, 4.14], "mean_tensile_surface_stress_averaged_over_directions_N_per_m": 0.5, "outer_atoms_move_out_from_slab_middle_A": [{"Sb": 0.17}, {"Sb": -0.42}]}, "ground_state": {"method": "r²SCAN", "program": "dft", "energy_above_hull_meV_per_atom": 0, "magnetic_order": "none"}, "notes_on_the_results": {"notes": ["Relaxing moves Sb atoms by up to 1.3 Å, so the values are of a face that has rearranged, and may no longer end as it was cut.", "Another cut of this face gives 0.89 J/m²."]}, "run_times": {"this_property": ["The learned potential PET-OMat, first guess at the structure, which DFT may not use (24 atoms): 8 s on 4 vCPUs (AMD EPYC).", "The learned potential PET-OMat, screening and relaxations of candidate slabs, 4 runs: from 70 s (at most 112 atoms, 1 face) to 5.3 min (at most 112 atoms, 13 faces) on 16 vCPUs (AMD EPYC), summing to 11 min.", "r²SCAN relaxation in a fixed cell, 5 runs (cell with vacuum): from 50 s (24 atoms, 40 k-points, 5 steps) to 3.4 min (48 atoms, 20 k-points, 8 steps) on 16 vCPUs (AMD EPYC), summing to 10 min.", "r²SCAN single point, 9 runs: from 49 s (24 atoms, 420 k-points) to 97 s (48 atoms, 42 k-points, cell with vacuum) on 16 vCPUs (AMD EPYC), summing to 10 min.", "Together these used 8.4 vCPU-hours.", "These runs were for 5 cuts of its faces together."]}}